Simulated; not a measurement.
{"formula": "NiRhIr2", "space_group": "Pmm2", "property": "magnetic moments under pressure", "method": {"name": "r²SCAN, from cells of slightly less and more volume with the shape and atoms relaxed, at 0 K", "program": "dft", "known_error": "In our tests of r²SCAN on three strongly magnetic metals, the net moment's fall with pressure was within 12% of the measured one in two of them, but three times too small in YFe₂, and in 29 crystals whose d ln m/d ln V was 1 or more, another meta-GGA found no magnetic order in half, and typically differed by a factor of two in the rest."}, "notes": ["The values leave out spin–orbit coupling."], "caution": "The crystal's structure or ground state is in some doubt; see the notes after the results.", "structure": {"cell": {"a": 2.69, "b": 3.732, "c": 5.283}, "sites": [["Ni", "1a", 0, 0, 0], ["Rh", "1d", 0.5, 0.5, 0.2446], ["Ir", "1a", 0, 0, 0.5045], ["Ir", "1d", 0.5, 0.5, 0.756]], "relaxed_in": "r²SCAN", "starting_structure": "a calculated one from the Alexandria database"}, "values": {"log_moment_slope_with_log_volume": 12.1, "hydrostatic_bulk_modulus_GPa": 301}, "ground_state": {"method": "r²SCAN", "program": "dft", "energy_above_hull_meV_per_atom": 28, "magnetic_order": "antiferromagnetic", "kind_of_order_is_decided_in_this_method": false}, "notes_on_the_results": {"notes": ["With 2% less and more volume (steps of 0.02 in ln V), and the shape and atoms relaxed, in the same magnetic order, the pressure changes by +6.33 and −5.71 GPa, which is a bulk modulus of 301 GPa. Each 1% of volume changes a by 0.32%, b by 0.33% and c by 0.35%.", "The integral of the spin density's size, which is 0.19 μB per atom, changes by −27.46% when squeezed and by +20.79% when stretched, so d ln m/d ln V is 12.06.", "The remaining notes are on the crystal's structure and ground state.", "The magnetic order is undecided, since the lowest states are too close to rank with confidence. DFT often gives a metal weak moments that the real one lacks, so this one's may not be real."]}, "run_times": {"this_property": ["r²SCAN relaxation in a fixed cell, 7 runs (8 atoms, 840 k-points, spin-polarised): from 36 s (2 steps) to 2.0 min (3 steps) on 16 vCPUs (Intel Xeon), summing to 8.0 min."]}}